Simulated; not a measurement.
{"reaction": "TiF2Cl2 → TiFCl2 + F", "what": "Loss of F from dichlorodifluorotitanium as a radical, in the gas", "about": "Each species is calculated as one uncharged molecule in vacuum, in its lowest form found, whatever its form in a real solid, liquid or vapour. Molecules are chosen to fill series, and some have never been made.", "series": ["Loss of F from MF2Cl2 as a radical, in the gas", "Loss of X from TiCl2X2 as a radical, in the gas", "Loss of F from TiF2Z2 as a radical, in the gas", "Loss of F from TiFₙCl₄₋ₙ as a radical, in the gas"], "method": {"program": "The DFT code, in Gaussian basis sets, with all electrons and scalar relativity (X2C).", "structures": "Shapes, conformers and spins were searched with the learned potential OrbMol-v2. The lowest few of each spin were then relaxed in PBE0-D3(BJ), which also gave the harmonic vibrations. That used x2c-TZVPPall on C and H, and the energies' basis on other atoms.", "energies": "Single points on those structures, each with a search for lower electronic states, in x2c-TZVPPall (quadruple zeta from K on) with added diffuse functions, and with no counterpoise correction. Open shells are unrestricted, and so is a singlet where that lowers it. Each species has the spin that is lowest in ωB97M-V, which is the main method. ωB97M(2) is a double hybrid. Its second-order term can fail badly for a partly filled d shell, above all in the first row.", "CCSD(T)": "On restricted Hartree–Fock orbitals, in x2c-TZVPPall, plus MP2's change on going to x2c-QZVPPall with added diffuse functions. Hf to Hg instead have cc-pwCVTZ-PP and cc-pwCVQZ-PP, with core potentials. The valence is correlated, with any shells just under it, and the rest is frozen. It isn't extrapolated to a complete basis.", "thermal_terms": "An ideal gas at 1 bar, of rigid rotors with PBE0-D3(BJ)'s unscaled harmonic vibrations. The entropy of modes under about 100 cm⁻¹ is damped by Grimme's formula. Only one conformer counts, so entropies and free energies of floppy molecules are rough. All the methods share these terms, and the spin–orbit shift.", "charges_and_bond_orders": "Intrinsic charges and spin populations come from the DFT code's own form of intrinsic atomic orbitals, and bond orders are Wiberg–Mayer indices in similar orbitals.", "spin_orbit_coupling": "Only degenerate radicals' first-order lowering is counted, from their PBE0 orbitals, or for a free atom from the DFT code's built-in PBE atom."}, "check_against_measurements": "On 30 measured transition metals' bond enthalpies (nearly all to F, Cl or methyl, and none of them to Zr or Hf), ωB97M-V is off by a mean of 18 kJ/mol (4.8%), and passes the marks that were set beforehand. Its changes between like molecules are 23% off, and 47 of the 49 clear ones have the right sign. The other methods' mean errors are PBE0-D3(BJ) 3.7%, r²SCAN-D4 6.2%, ωB97M(2) 5.3%, CCSD(T) 3.8% on 25. CCSD(T)'s leaves out 1 case with a free Cu atom or opposed spins, withheld by a rule made after this check showed that such values can be far off.", "check_of_the_search": "Of 139 random reactions that were searched again, with 2.5 times the effort and other random starts, 0 of 263 species and 2 of 32 saddles came out over 4 kJ/mol lower. The largest fall in a barrier was 41 kJ/mol (13%). The reaction enthalpies moved by a mean of 0.1 kJ/mol (0.04%). That leaves out 1 whose repeat hadn't ended.", "products_less_reactants": {"enthalpy_at_298_K_kJ_per_mol": {"ωB97M-V": 517.3, "PBE0-D3(BJ)": 522.1, "r²SCAN-D4": 565.6, "ωB97M(2)": 534.2, "CCSD(T)": 533.6}, "agreement": "The 5 values agree on its sign. They span 48 kJ/mol, or 9% of ωB97M-V's.", "its_parts_kJ_per_mol": {"ωB97M-V electronic energy": 523.3, "spin–orbit shift": -1.7, "PBE0-D3(BJ) zero-point energy": -8.2, "heating to 298 K": 3.9}, "PBE0-D3(BJ)_entropy_at_298_K_J_per_mol_K": 147, "ωB97M-V_Gibbs_energy_at_1_bar_kJ_per_mol": {"298 K": 474, "500 K": 444, "700 K": 415}, "D3(BJ)_dispersion's_part_of_PBE0's_value_kJ_per_mol": 3.1}, "the_broken_bond_in_PBE0-D3(BJ)": {"ligand": "F", "distances_Å": {"Ti–F": 1.734}, "bond_order": 0.93, "relaxed_force_constant_N_per_m": 477, "ligand's_intrinsic_charge_e": -0.42, "ligand's_Bader_charge_e": -0.61, "electronic_energy_to_part_the_unrelaxed_fragments_kJ_per_mol": 558, "their_relaxation_afterwards_kJ_per_mol": {"the rest": -30, "the ligand": 0}}, "ceilings_on_the_rate": {"method": "A rough ceiling, as no path was searched: the equilibrium constant, times the rate at which the two products would rejoin if every collision of hard spheres 5 Å across did so, and at most kT/h. A barrier to rejoining, a change of spin or the need to line up makes the real rate lower, perhaps by powers of ten. It's the forward rate alone, in the high-pressure limit, so a small molecule at a reactor's pressure can be far slower, and a surface far faster. The rates aren't checked against measurements, and an error of 10 kJ/mol changes one 8-fold at 300 °C. The methods share their entropies, whose error can be tenfold too, and isn't in the spread.", "200 °C": {"log10_of_the_rate_per_s": {"ωB97M-V": -39.5, "PBE0-D3(BJ)": -40.0, "r²SCAN-D4": -44.9, "ωB97M(2)": -41.4, "CCSD(T)": -41.3}, "spread_across_methods_in_powers_of_ten": 5.3, "in_ωB97M-V": {"set_by": "the products' parting", "ΔH_kJ_per_mol": 518, "log10_of_the_prefactor_of_exp(−ΔH/RT)_per_s": 17.7}}, "300 °C": {"log10_of_the_rate_per_s": {"ωB97M-V": -29.6, "PBE0-D3(BJ)": -30.0, "r²SCAN-D4": -34.0, "ωB97M(2)": -31.1, "CCSD(T)": -31.1}, "spread_across_methods_in_powers_of_ten": 4.4, "in_ωB97M-V": {"set_by": "the products' parting", "ΔH_kJ_per_mol": 518, "log10_of_the_prefactor_of_exp(−ΔH/RT)_per_s": 17.6}}, "400 °C": {"log10_of_the_rate_per_s": {"ωB97M-V": -22.6, "PBE0-D3(BJ)": -23.0, "r²SCAN-D4": -26.4, "ωB97M(2)": -24.0, "CCSD(T)": -23.9}, "spread_across_methods_in_powers_of_ten": 3.7, "in_ωB97M-V": {"set_by": "the products' parting", "ΔH_kJ_per_mol": 518, "log10_of_the_prefactor_of_exp(−ΔH/RT)_per_s": 17.5}}}, "species": [{"species": "TiF2Cl2", "name": "dichlorodifluorotitanium", "formula": "Cl2F2Ti", "spin": "singlet", "starts_relaxed": {"by the learned potential": 16, "by DFT, until clearly higher": 3}, "in_PBE0-D3(BJ)": {"bonds_to_the_centre": [{"ligand": "F", "count": 2, "distances_Å": {"Ti–F": 1.734}, "bond_order": 0.93, "relaxed_force_constant_N_per_m": 477, "ligand's_intrinsic_charge_e": -0.42}, {"ligand": "Cl", "count": 2, "distances_Å": {"Ti–Cl": 2.172}, "bond_order": 1.05, "relaxed_force_constant_N_per_m": 269, "ligand's_intrinsic_charge_e": -0.33}], "angles_degrees": {"Cl–Ti–Cl": [110], "Cl–Ti–F": [109, 110], "F–Ti–F": [109]}, "centre's_charge_e": {"intrinsic": 1.5, "Bader": 2.28}, "dipole_moment_D": 0.23, "highest_filled_level_eV": -9.86, "orbital_gap_eV": 6.33, "zero_point_energy_kJ_per_mol": 20.2, "entropy_at_298_K_J_per_mol_K": 344, "strongest_harmonic_infrared_bands_[cm⁻¹,km/mol]": [[203, 5], [449, 32], [518, 192], [769, 187], [803, 194]], "atoms_Å": "Ti 0.000 0.000 0.000; F 0.104 1.204 1.243; F -0.398 -1.526 0.721; Cl -1.547 0.555 -1.420; Cl 1.913 -0.156 -1.016"}}, {"species": "TiFCl2", "name": "dichlorofluorotitanium", "formula": "Cl2FTi", "spin": "doublet", "⟨S²⟩_in_ωB97M-V": 0.752, "starts_relaxed": {"by the learned potential": 16, "by DFT, until clearly higher": 5}, "in_PBE0-D3(BJ)": {"bonds_to_the_centre": [{"ligand": "F", "count": 1, "distances_Å": {"Ti–F": 1.755}, "bond_order": 0.88, "relaxed_force_constant_N_per_m": 435, "ligand's_intrinsic_charge_e": -0.48}, {"ligand": "Cl", "count": 2, "distances_Å": {"Ti–Cl": 2.199}, "bond_order": 0.96, "relaxed_force_constant_N_per_m": 244, "ligand's_intrinsic_charge_e": -0.42}], "angles_degrees": {"Cl–Ti–Cl": [120], "Cl–Ti–F": [120]}, "centre's_charge_e": {"intrinsic": 1.32, "Bader": 1.9}, "centre's_intrinsic_spin_population": 1.06, "dipole_moment_D": 0.21, "highest_filled_level_eV": -7.59, "orbital_gap_eV": 4.48, "zero_point_energy_kJ_per_mol": 12.0, "entropy_at_298_K_J_per_mol_K": 332, "strongest_harmonic_infrared_bands_[cm⁻¹,km/mol]": [[103, 2], [148, 3], [398, 17], [504, 186], [753, 215]], "atoms_Å": "Ti 0.000 0.000 0.000; F -0.388 0.735 -1.546; Cl -1.518 -0.093 1.588; Cl 2.006 -0.829 0.356"}}, {"species": "F", "name": "fluorine atom", "formula": "F", "smiles": "[F]", "spin": "doublet", "⟨S²⟩_in_ωB97M-V": 0.752}], "run_times": ["search over shapes, conformers and spins, with the learned potential OrbMol-v2, 2 runs (4 to 5 atoms): 16 to 24 s each on 4 vCPUs (AMD EPYC).", "PBE0-D3(BJ) relaxations and vibrations, in the DFT code, 3 runs (1 to 5 atoms): 4 to 874 s each on 4 vCPUs (AMD EPYC).", "single points in four functionals, with PBE0's charges and bond orders, in the DFT code, 3 runs (1 to 5 atoms): 3 to 182 s each on 4 vCPUs (AMD EPYC).", "CCSD(T) in a triple-zeta basis, and MP2 in a quadruple-zeta one, in the DFT code, 2 runs (4 to 5 atoms): 50 to 158 s each on 8 vCPUs (AMD EPYC).", "CCSD(T) in a triple-zeta basis, and MP2 in a quadruple-zeta one, in the DFT code (1 atoms): 4 s on 4 vCPUs (AMD EPYC).", "PBE0-D3(BJ) single points of the two unrelaxed fragments, in the DFT code (4 atoms): 17 s on 4 vCPUs (AMD EPYC)."]}